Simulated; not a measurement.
{"formula": "Sr5As3", "space_group": "P6_3/mcm", "property": "Bader charges", "method": {"name": "r²SCAN+rVV10, with Bader's analysis of the density", "program": "our DFT code", "known_error": "In our tests on over 100 crystals, our DFT code's and VASP's mean charges of an element differed by 0.01 e in the median, and by about 0.3 e at most, in perchlorates, where our DFT code's match a calculation with all the electrons."}, "notes": ["Sites are numbered by element in the order of the structure's list, and are given only where an element's atoms differ by 0.05 e or more.", "A Bader charge is not an oxidation state: in a salt it's usually smaller, and in an alloy it also counts how the atoms share the space.", "Our own script averages the atoms' charges, and gives any maximum of the density on a bond between two like atoms of a non-metal or metalloid to those atoms.", "Electrons between the atoms, as in an electride, count as an atom's unless the density has a maximum there.", "The remaining notes are on the crystal's structure and ground state.", "r²SCAN+rVV10 can give a metal moments that are too large, or that the real one lacks, and can choose the wrong order."], "caution": "The crystal's structure or ground state is in some doubt; see the notes after the results.", "structure": {"cell": {"a": 8.974, "c": 7.185}, "sites": [["Sr", "4d", "1/3", "2/3", 0], ["Sr", "6g", 0.2552, 0, 0.25], ["As", "6g", 0.6092, 0, 0.25]], "relaxed_in": "r²SCAN+rVV10", "starting_structure": "a calculated one from the Materials Project"}, "values": {"mean_charges_e": {"Sr": 1.31, "As": -2.06}, "charges_of_unlike_sites_e": {"Sr1": 1.36, "Sr2": 1.28}, "mean_basin_volumes_Å3": {"Sr": 22.0, "As": 44.0}, "electrons_outside_the_atoms_per_formula_unit": 0.38}, "ground_state": {"method": "r²SCAN+rVV10", "program": "our DFT code", "energy_above_hull_meV_per_atom": 0, "magnetic_order": "ferromagnetic", "kind_of_order_is_decided_in_this_method": false}, "notes_on_the_results": {"notes": ["The density has maxima away from the nuclei, whose 0.38 electrons per formula unit belong to no atom.", "The basins leave out 3% of the cell, where the density is under 0.001 electrons per bohr³ or belongs to no atom.", "The remaining notes are on the crystal's structure and ground state.", "An estimate puts this formula's other structure higher. It rests on a stored DFT result in ABINIT's r²SCAN, shifted by a fit to the scale of our DFT code's r²SCAN+rVV10. Only the shift depends on a structure that a learned potential relaxed.", "The magnetic order is undecided, since a rougher run with opposed spins, which are slight within the atomic spheres, ended near or below parallel spins and wasn't followed up.", "The ground state's bands, in r²SCAN+rVV10, touch or overlap only slightly, and that functional can close a real gap."]}, "run_times": {"this_property": ["Our DFT code, r²SCAN+rVV10 single point with Bader charges (16 atoms, 252 k-points, spin-polarised): 58 s on 16 vCPUs (AMD EPYC)."]}}